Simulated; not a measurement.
{"formula": "B4C", "space_group": "R-3m", "property": "the elastic constants, and the bulk, shear and Young's moduli", "method": {"name": "small strains, starting from the crystal as relaxed in r²SCAN+D3", "program": "our DFT code", "run_in": "r²SCAN+D3", "as_run": ["Our DFT code strained the relaxed crystal, in r²SCAN+D3."], "in_general": "The cell is strained slightly along each independent direction, its atoms are relaxed, and the elastic constants are read from the stresses, in the ground state's own method and magnetic order. The moduli are Hill's means for a dense polycrystal at 0 K. They say how a perfect crystal gives at first, and nothing of when it yields or breaks. Our DFT code, VASP or ABINIT gives the forces and stresses, and our own scripts fit the constants to them. Outside our DFT code they also relax the atoms, and they correct VASP's stress for its cutoff.", "caveats": ["This is the ideal B₁₂(CCC) structure that was first published. Real boron carbide has mostly B₁₁C icosahedra and C–B–C chains, and a model of that is calculated apart."]}, "notes": ["Our DFT code strained the relaxed crystal, in r²SCAN+D3."], "structure": {"cell": {"a": 5.617, "c": 12.041}, "sites": [["B", "18h", 0.1079, 0.8921, 0.3861], ["B", "18h", 0.1659, 0.8341, 0.1405], ["C", "3a", 0, 0, 0], ["C", "6c", 0, 0, 0.11]], "relaxed_in": "r²SCAN+D3", "starting_structure": "a calculated one from the Materials Project"}, "values": {"bulk_modulus_in_GPa": 236, "shear_modulus_in_GPa": 190, "Young's_modulus_in_GPa": 449}, "notes_on_the_results": {"notes": ["Elastic constants in GPa (atoms relaxed under strains of about 1%, x along a and y in the plane of a and b): C₁₁ = 528, C₁₂ = 115, C₁₃ = 72.4, C₃₃ = 551, C₄₄ = 156, C₁₄ = 18.7.", "A polycrystal, by Hill's mean: bulk modulus 236 GPa, shear modulus 190 GPa, Young's modulus 449 GPa, Poisson's ratio 0.18."]}, "run_times": {"this_calculation": ["Our DFT code, r²SCAN+D3 relaxation in a fixed cell for the elastic constants, 4 runs (15 atoms, 175 k-points, 5 steps): 18 to 24 s each on 16 vCPUs (Intel Xeon), summing to 83 s.", "Our DFT code, r²SCAN+D3 relaxation in a fixed cell for the elastic constants (15 atoms, 175 k-points, 2 steps): 15 s on 4 vCPUs (Intel Xeon).", "Together these used 23 vCPU-minutes."]}}